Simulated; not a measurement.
{"formula": "Ba2NpMoO6", "space_group": "I4/m", "property": "Bader charges", "method": {"name": "r²SCAN+U (U = 1 eV on Np and 2.7 eV on Mo), with Bader's analysis of the density", "program": "our DFT code", "known_error": "In our tests on over 100 crystals, our DFT code's and VASP's mean charges of an element differed by 0.01 e in the median, and by about 0.3 e at most, in perchlorates, where our DFT code's match a calculation with all the electrons."}, "notes": ["A Bader charge is not an oxidation state: in a salt it's usually smaller, and in an alloy it also counts how the atoms share the space.", "Our own script averages the atoms' charges, and gives any maximum of the density on a bond between two like atoms of a non-metal or metalloid to those atoms.", "The values leave out spin–orbit coupling.", "The remaining notes are on the crystal's structure and ground state.", "The ground state's moments on neptunium are the spins alone, without the orbital moments that spin–orbit coupling brings. The real moments on neptunium, and their order, may be quite different, or they may vanish.", "An order of f orbitals can distort a crystal far more here than it really does.", "The gap in r²SCAN+U may be too narrow, but a U on Mo or W can also open a gap in a crystal that is really a metal.", "r²SCAN+U can choose the wrong magnetic order, or give one to a crystal that really has none."], "values": {"mean_charges_e": {"Ba": 1.58, "Np": 2.6, "Mo": 2.01, "O": -1.3}, "mean_basin_volumes_Å3": {"Ba": 22.8, "Np": 14.5, "Mo": 12.0, "O": 13.4}}, "structure": {"cell": {"a": 5.952, "c": 8.613}, "sites": [["Ba", "4d", 0, 0.5, 0.25], ["Np", "2a", 0, 0, 0], ["Mo", "2b", 0, 0, 0.5], ["O", "4e", 0, 0, 0.2538], ["O", "8h", 0.2186, 0.2823, 0]], "relaxed_in": "r²SCAN+U (U = 1 eV on Np and 2.7 eV on Mo)", "starting_structure": "a calculated one from the Alexandria database"}, "ground_state": {"method": "r²SCAN+U", "program": "our DFT code", "energy_above_hull_meV_per_atom": 28, "magnetic_order": "antiferromagnetic"}, "notes_on_the_results": {"notes": ["The remaining notes are on the crystal's structure and ground state.", "The crystal's relaxation began in space group C2/m with 10 atoms in the primitive cell, and ended within 0.03 Å of the higher symmetry of space group I4/m."]}, "run_times": {"this_property": ["Our DFT code, r²SCAN+U single point with Bader charges (20 atoms, 126 k-points, spin-polarised): 2.4 min on 16 vCPUs (Intel Xeon)."]}}